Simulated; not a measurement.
{"formula": "CuMg30AlO32", "space_group": "P4/mmm", "property": "orbital make-up of the electronic states", "method": {"name": "r²SCAN, with Löwdin's projections of the states", "program": "our DFT code", "known_error": "In our tests on 61 crystals, our DFT code and VASP agreed within 0.05 eV on a centre and 1 point on a share nine times in ten, but another choice of orbitals often changes a share by 10 to 60% of itself, and typically moves a centre by 0.1 eV, or by 0.3 for an early metal's d and 0.7 for a metal's p."}, "notes": ["Our DFT code projects the states on free atoms' orbitals, made orthogonal by Löwdin's method, and our own script averages over energy, so counts and shares are approximate.", "A shell's centre is the mean energy of the middle 80% of its filled states, over all its element's atoms, and its marks are the means around their 10% and 90% points. Its count includes its share of the bonds, so a formally empty shell has one too.", "What a shell has below the lowest energy that is counted, as in the 2s bands of N, O and F, is left out, so its count can be short.", "Energies are from the valence-band top, and states are counted down to −12 eV. A shell may have gaps between its marks, so its centre is a mean and needn't be a level. Weight in a distant band can pull a mark far out, and the centre too.", "The shares of the highest filled and the lowest empty state are means over any states that are degenerate with them. Those within 0.3 eV can differ, since a flatter band nearby can outweigh that state.", "The remaining notes are on the crystal's structure and ground state.", "r²SCAN binds monovalent Cu in oxides too weakly against divalent Cu and the metal, by about 0.1 eV for each Cu atom in our test against measurement. So it makes Cu₂O unstable against CuO and Cu, though the real one is stable.", "r²SCAN puts Cu's and Ag's filled d levels too high, so such a compound's gap is typically 0.8 to 1.5 eV too narrow, and can close."], "caution": "Some of these results are doubtful; see the notes after them.", "values": {"filled_shells": {"Cu 3d": {"electrons_per_atom": 9.9, "centre_eV": -0.7, "lower_mark_eV": -2.7, "upper_mark_eV": 0.0}, "Al 3p": {"electrons_per_atom": 0.7, "centre_eV": -7.37, "lower_mark_eV": -7.9, "upper_mark_eV": -5.6}, "O 2p": {"electrons_per_atom": 5.5, "centre_eV": -5.52, "lower_mark_eV": -7.5, "upper_mark_eV": -4.2}}, "shares_within_0.3_eV_of_the_valence_band_top_percent": {"Cu 3d": 84, "O 2p": 14, "the rest": 3}, "shares_within_0.3_eV_of_the_conduction_band_bottom_percent": {"O 2p": 4, "the rest": 96}, "shares_of_the_highest_filled_state_percent": {"Cu 3d": 83, "O 2p": 15, "the rest": 2}, "shares_of_the_lowest_empty_state_percent": {"O 2p": 1, "the rest": 99}}, "structure": {"cell": {"a": 8.411, "c": 8.4}, "sites": [["Cu", "1a", 0, 0, 0], ["Mg", "1b", 0, 0, 0.5], ["Mg", "1d", 0.5, 0.5, 0.5], ["Mg", "2e", 0, 0.5, 0.5], ["Mg", "2f", 0, 0.5, 0], ["Mg", "4j", 0.2463, 0.2463, 0], ["Mg", "4k", 0.2488, 0.2488, 0.5], ["Mg", "8s", 0.2471, 0, 0.2478], ["Mg", "8t", 0.2484, 0.5, 0.2501], ["Al", "1c", 0.5, 0.5, 0], ["O", "2g", 0, 0, 0.2615], ["O", "2h", 0.5, 0.5, 0.2363], ["O", "4i", 0, 0.5, 0.2499], ["O", "4l", 0.2658, 0, 0], ["O", "4m", 0.2526, 0, 0.5], ["O", "4n", 0.2673, 0.5, 0], ["O", "4o", 0.2532, 0.5, 0.5], ["O", "8r", 0.2505, 0.2505, 0.2494]], "relaxed_in": "r²SCAN", "starting_structure": "a calculated one from the Materials Project"}, "ground_state": {"method": "r²SCAN", "program": "our DFT code", "energy_above_hull_meV_per_atom": 31, "magnetic_order": "none"}, "notes_on_the_results": {"notes": ["The rest of the states lies in shells that aren't named, such as most elements' outer s, or in no orbital, as between the atoms. At the conduction-band bottom it is so large that the named shells are a poor description. Most metals' empty p shells aren't projected on, so their neighbours' counts and shares take in part of that weight.", "The remaining notes are on the crystal's structure and ground state.", "Another structure of this formula, one from the Materials Project in space group P4/mmm too but with its atoms arranged differently, lies 6 meV per atom below the crystal."]}, "run_times": {"this_property": ["Our DFT code, r²SCAN single point with density of states (64 atoms, 3×3×3 k-mesh, 7×7×7 k-mesh for the density of states): 68 s on 16 vCPUs (AMD EPYC)."]}}